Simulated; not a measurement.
{"film": "organosilicate glass (SiCOH) with two methyl groups to three Si", "gas": "CH₃OH", "bond": "Si–CH₃", "reaction": "Si–CH₃ + CH₃OH → Si–OCH₃ + CH₄", "method": "Plane-wave PAW DFT in VASP 6.6.1, at Γ, in fixed periodic cells with one molecule and no spin. The learned potential PET-MAD, with D3(BJ), proposed paths from each bond's roomiest sides, chose the bonds that DFT repeats, and chose the optimiser's steps. r²SCAN+rVV10 converged every minimum and saddle on its own forces at 400 eV, and relaxed down both sides of each saddle. Vibrations, and the energies that an outcome or a doubt quotes, are also at those settings. The other energies are single points at those structures, at 600 eV and with harder PAW datasets for most non-metals, in r²SCAN+rVV10, r²SCAN, rev-vdW-DF2 and PBE0-D3(BJ), of which the last three may prefer other structures. The top and the products were also tried as a triplet and with opposed spins, in r²SCAN+rVV10.", "cells": "The film is modelled by 5 periodic cells, with no surface, which were chosen from 12 for a low energy and a wide gap. Each was built from chosen groups, with no dangling bond, by Wooten, Winer and Weaire's bond switching on our own rough springs, at a chosen 1.45 g/cm³, so its chemistry is assumed, and a deposited film has more defects. The learned potential PET-MAD-S 1.6 then relaxed each, with or without a brief anneal, and kept whichever of 50 or more local disturbances lowered it, and r²SCAN+rVV10 relaxed it to zero stress. This record uses 3 of them, with their atoms relaxed again in VASP.", "atoms_in_a_cell": {"Si": 27, "C": 18, "O": 45, "H": 54}, "check_against_measurements": "These reactions missed our check against the literature, which is thin, and covers only H₂O and H₂ at Si–O, Ge–O, Si–Si and Si–N. With zero-point energies, r²SCAN+rVV10's lowest energies of reaction were 0.5 to 1.6 eV under four measured enthalpies, in silica, a sodium silicate and amorphous silicon, with one sign right. That mean error of 1.1 eV, or 530% of their size, misses both our first mark of 35% and the looser 0.3 eV that replaced it. Looking afterwards, we found each measured value between our lowest and typical ones, so these quickly made cells' most strained bonds are probably weaker than those that such measurements see. Only two of three measured orders were right, as H₂ came out harder to free from silicon than from its nitride. Two barriers met their mark of 25% on average, which says little: H₂'s release from silicon was 36% too high, and SiO₂'s typical barrier for H₂O matched a value that a model only extrapolates from the growth of cracks.", "known_errors": "In 14 such reactions of small molecules, all four functionals put the top too low against CCSD(T), by 0.16 to 0.23 eV on average (12 to 18%). So their agreement doesn't bound the error, and a rate may be 10³ to 10⁴ times too high at 25 °C, though tunnelling would raise the true one. Their energies of reaction were 0.03 to 0.05 eV off (4 to 8%). At 26 bonds in films, none of them a sulphide or selenide, our second DFT code agreed in r²SCAN+rVV10 to about 0.01 eV (1 to 2%). So did a 2×2×2 mesh, but for In₂O₃ and silicon's Si–Si, where it was 0.05 to 0.08 eV higher (3 to 13%). The search can miss the molecule's lowest pose near a bond, which leaves a barrier too low. The rest is by the learned potential. In a cell twice as wide, tops moved by 0.05 eV on average (3%) and products by 0.08 eV (13%), mostly down. The choice of random bonds leaves a typical value unsure by about 0.2 eV (11% of a top, and 27% of an energy of reaction), and a lowest value depends on these cells' few most strained bonds. In eight cases of silicon's compounds with no metal, a search with twice the effort moved no lowest or median top or energy of reaction by over 0.07 eV (7% of their mean size).", "definitions": "The molecule H–Y splits across one of the film's bonds M–X, to give M–Y and X–H. Here M is Si, X is C, and Y is the molecule's O. Energies over the free gas include the strain of making room in a cell of fixed volume, which a surface would spare, and which can outweigh the bonds' own energies in a dense film or for a large molecule. The molecule reacts alone, inside the film. A second molecule, a surface, a charge or a radical can lower the barrier greatly. Other reactions, as where H goes to an atom that isn't bonded to M, weren't searched, and may be easier or end lower. These products too may lie lower once they have moved further apart. The top is the path's highest saddle, and the barrier counts from the lowest minimum found before it, which is usually the intact molecule near the bond or bound to M. Its way through the film to that minimum isn't included, and may be the slower step. The potential also proposed other forms of the molecule and of the products near the path's two ends, and the ways between those and the path weren't followed. The energy of reaction is that of the products' lowest form found, with the molecule that leaves taken to the gas. Where the film relaxed lower once the gas was taken away, energies count from that. Rates are for one bond, by harmonic transition-state theory, with no tunnelling or back reaction. Only the molecule, M, X and X's own H vibrate, none more softly than 60 cm⁻¹. A prefactor goes with the barrier as given, and so holds the zero-point term. The rate at 1 bar is the rate once there times the chance that a molecule is there, in equilibrium with an ideal gas, and free energies have each gas at 1 bar. The film needn't last at these temperatures.", "search": "The cells have 54 such bonds. The potential searched 24 at random, and 24 more whose tops or products were their cell's lowest in a quicker look at the rest. At the random ones it found a saddle at 24. Those counts aren't DFT's.", "summary_eV": {"the lowest top over the free gas": {"r²SCAN+rVV10": 1.39, "r²SCAN": 1.7, "rev-vdW-DF2": 1.41, "PBE0-D3(BJ)": 1.5}, "the barrier at the bond with the lowest top": {"r²SCAN+rVV10": 2.0, "r²SCAN": 2.0, "rev-vdW-DF2": 1.97, "PBE0-D3(BJ)": 2.07}, "the lowest energy of reaction": {"r²SCAN+rVV10": -1.42, "r²SCAN": -1.34, "rev-vdW-DF2": -1.35, "PBE0-D3(BJ)": -1.31}, "a typical top over the free gas": {"r²SCAN+rVV10": 1.74, "r²SCAN": 2.08, "rev-vdW-DF2": 1.76, "PBE0-D3(BJ)": 1.89, "note": "It's over 3 bonds."}, "a typical barrier": {"r²SCAN+rVV10": 2.07, "r²SCAN": 2.1, "rev-vdW-DF2": 1.97, "PBE0-D3(BJ)": 2.15, "note": "It's over 3 bonds."}, "a typical energy of reaction": {"r²SCAN+rVV10": -1.27, "r²SCAN": -1.2, "rev-vdW-DF2": -1.19, "PBE0-D3(BJ)": -1.15, "note": "It's over 3 bonds."}}, "methods_agree_on": {"the sign of the lowest energy of reaction": true, "the sign of a typical energy of reaction": true, "the order of the bonds' tops": true, "the order of their energies of reaction": true}, "bonds": [{"cell": 2, "atoms_M_and_X": [3, 41], "chosen_for": "being typical", "outcome": "The path has one saddle.", "over_the_free_gas_and_the_bare_film_eV": {"before the top": {"r²SCAN+rVV10": -0.09, "r²SCAN": 0.26, "rev-vdW-DF2": 0.05, "PBE0-D3(BJ)": 0.02}, "top": {"r²SCAN+rVV10": 1.74, "r²SCAN": 2.09, "rev-vdW-DF2": 1.79, "PBE0-D3(BJ)": 1.9}, "products": {"r²SCAN+rVV10": -1.25, "r²SCAN": -1.18, "rev-vdW-DF2": -1.17, "PBE0-D3(BJ)": -1.12}}, "barrier_eV": {"r²SCAN+rVV10": 1.83, "r²SCAN": 1.84, "rev-vdW-DF2": 1.75, "PBE0-D3(BJ)": 1.88}, "r²SCAN+rVV10": {"zero-point_energies_to_add_eV": {"before the top": 0.08, "top": -0.07, "products": -0.02}, "top's_imaginary_wavenumber_with_the_rest_of_the_film_held_per_cm": 1079, "bare_film": {"M's_neighbours_Å": "O 1.63, O 1.64, O 1.64, C 1.83", "X's_neighbours_Å": "H 1.09, H 1.09, H 1.10, Si 1.83", "angles_at_X_from_M_degrees": [108, 111, 113], "distances_Å": {"M–X": 1.83}, "Bader_charges": {"M": 3.15, "X": -0.78}, "gap_at_Γ_eV": {"r²SCAN+rVV10": 6.23, "PBE0-D3(BJ)": 7.97}}, "before the top": {"distances_Å": {"M–X": 1.84, "M–Y": 2.96, "Y–H": 0.97, "X–H": 2.76}, "Bader_charges": {"M": 3.15, "X": -0.74, "Y": -1.16, "H": 0.59}, "Y's_neighbours_Å": "H 0.97, C 1.43", "gap_at_Γ_eV": {"r²SCAN+rVV10": 5.4, "PBE0-D3(BJ)": 7.3}}, "top": {"distances_Å": {"M–X": 2.12, "M–Y": 1.81, "Y–H": 1.26, "X–H": 1.33}, "Bader_charges": {"M": 3.2, "X": -0.65, "Y": -1.32, "H": 0.46}, "gap_at_Γ_eV": {"r²SCAN+rVV10": 5.64, "PBE0-D3(BJ)": 7.44}}, "products": {"distances_Å": {"M–Y": 1.62}, "Bader_charges": {"M": 3.25, "Y": -1.39}, "Y's_neighbours_Å": "C 1.43, Si 1.62", "gap_at_Γ_eV": {"r²SCAN+rVV10": 6.07, "PBE0-D3(BJ)": 7.96}}, "atoms_about_M_at_the_top_Å": "Si(M) 0.00 0.00 0.00; O 1.48 0.02 -0.71; O -0.97 -1.34 -0.06; O -0.83 0.87 -1.19; O(Y) 0.75 -0.50 1.57; H(H) 0.32 0.68 1.69; C(X) -0.66 1.50 1.34; H -1.69 1.14 1.33; H -0.55 2.40 0.74; C 1.92 -1.30 1.75; Si -2.00 0.39 -2.19; H -0.48 1.80 2.38; H 2.73 -0.97 1.09; H 1.67 -2.34 1.53; H 2.96 1.07 1.86; H 2.23 -1.22 2.79; H 0.13 -0.95 3.94; H 2.20 1.43 3.43", "rates": {"25 °C": {"log10_prefactor_per_s": 14.4, "log10_rate_once_there_per_s": -16.6, "log10_rate_at_1_bar_per_s": -25.0, "its_range_over_the_methods": [-30.9, -25.0], "free_energy_of_reaction_eV": -1.18}, "400 °C": {"log10_prefactor_per_s": 13.0, "log10_rate_once_there_per_s": -0.7, "log10_rate_at_1_bar_per_s": -9.0, "its_range_over_the_methods": [-11.7, -9.0], "free_energy_of_reaction_eV": -1.08}, "900 °C": {"log10_prefactor_per_s": 12.6, "log10_rate_once_there_per_s": 4.7, "log10_rate_at_1_bar_per_s": -3.4, "its_range_over_the_methods": [-4.9, -3.4], "free_energy_of_reaction_eV": -0.95}}}}, {"cell": 2, "atoms_M_and_X": [6, 28], "chosen_for": "being typical", "outcome": "The path has one saddle. The barrier counts from another minimum of the molecule's, which lies 0.19 eV under the path's start.", "over_the_free_gas_and_the_bare_film_eV": {"before the top": {"r²SCAN+rVV10": -0.45, "r²SCAN": -0.14, "rev-vdW-DF2": -0.34, "PBE0-D3(BJ)": -0.39}, "top": {"r²SCAN+rVV10": 1.71, "r²SCAN": 2.05, "rev-vdW-DF2": 1.7, "PBE0-D3(BJ)": 1.85}, "products": {"r²SCAN+rVV10": -1.29, "r²SCAN": -1.21, "rev-vdW-DF2": -1.23, "PBE0-D3(BJ)": -1.16}}, "barrier_eV": {"r²SCAN+rVV10": 2.16, "r²SCAN": 2.2, "rev-vdW-DF2": 2.04, "PBE0-D3(BJ)": 2.25}, "r²SCAN+rVV10": {"zero-point_energies_to_add_eV": {"before the top": 0.07, "top": -0.06, "products": -0.01}, "top's_imaginary_wavenumber_with_the_rest_of_the_film_held_per_cm": 1143, "bare_film": {"M's_neighbours_Å": "O 1.62, O 1.62, O 1.64, C 1.83", "X's_neighbours_Å": "H 1.09, H 1.09, H 1.10, Si 1.83", "angles_at_X_from_M_degrees": [109, 111, 112], "distances_Å": {"M–X": 1.83}, "Bader_charges": {"M": 3.16, "X": -0.78}, "gap_at_Γ_eV": {"r²SCAN+rVV10": 6.23, "PBE0-D3(BJ)": 7.97}}, "before the top": {"distances_Å": {"M–X": 1.83, "M–Y": 3.76, "Y–H": 0.97, "X–H": 2.94}, "Bader_charges": {"M": 3.16, "X": -0.79, "Y": -1.2, "H": 0.63}, "Y's_neighbours_Å": "H 0.97, C 1.43", "gap_at_Γ_eV": {"r²SCAN+rVV10": 5.3, "PBE0-D3(BJ)": 7.23}}, "top": {"distances_Å": {"M–X": 2.18, "M–Y": 1.79, "Y–H": 1.15, "X–H": 1.44}, "Bader_charges": {"M": 3.19, "X": -0.61, "Y": -1.32, "H": 0.53}, "gap_at_Γ_eV": {"r²SCAN+rVV10": 5.48, "PBE0-D3(BJ)": 7.16}}, "products": {"distances_Å": {"M–Y": 1.62}, "Bader_charges": {"M": 3.26, "Y": -1.39}, "Y's_neighbours_Å": "C 1.43, Si 1.62", "gap_at_Γ_eV": {"r²SCAN+rVV10": 6.14, "PBE0-D3(BJ)": 8.02}}, "atoms_about_M_at_the_top_Å": "Si(M) 0.00 0.00 0.00; O -1.13 -0.20 1.16; O -0.72 -0.06 -1.50; O 0.70 -1.52 -0.03; O(Y) 1.50 0.66 0.71; H(H) 0.84 1.60 0.61; C(X) -0.28 2.16 -0.11; H -1.36 2.07 -0.06; H 0.02 2.52 -1.09; C 2.17 0.10 1.87; Si -2.29 -0.43 -1.74; H 2.17 -0.99 1.77; H -0.05 2.96 0.61; H 1.62 0.40 2.76; H 3.19 0.48 1.90; H 3.15 2.70 0.42; H 1.88 3.87 0.81; H 0.48 3.51 2.79; C 2.96 3.69 0.84", "rates": {"25 °C": {"log10_prefactor_per_s": 14.4, "log10_rate_once_there_per_s": -22.1, "log10_rate_at_1_bar_per_s": -24.2, "its_range_over_the_methods": [-30.1, -24.1], "free_energy_of_reaction_eV": -1.18}, "400 °C": {"log10_prefactor_per_s": 13.2, "log10_rate_once_there_per_s": -2.9, "log10_rate_at_1_bar_per_s": -8.5, "its_range_over_the_methods": [-11.1, -8.4], "free_energy_of_reaction_eV": -1.05}, "900 °C": {"log10_prefactor_per_s": 12.9, "log10_rate_once_there_per_s": 3.6, "log10_rate_at_1_bar_per_s": -2.9, "its_range_over_the_methods": [-4.4, -2.9], "free_energy_of_reaction_eV": -0.87}}}}, {"cell": 2, "atoms_M_and_X": [8, 30], "chosen_for": "being typical", "outcome": "The path has one saddle. The barrier counts from another minimum of the molecule's, which lies 0.17 eV under the path's start.", "over_the_free_gas_and_the_bare_film_eV": {"before the top": {"r²SCAN+rVV10": -0.45, "r²SCAN": -0.14, "rev-vdW-DF2": -0.34, "PBE0-D3(BJ)": -0.4}, "top": {"r²SCAN+rVV10": 1.76, "r²SCAN": 2.11, "rev-vdW-DF2": 1.78, "PBE0-D3(BJ)": 1.93}, "products": {"r²SCAN+rVV10": -1.27, "r²SCAN": -1.21, "rev-vdW-DF2": -1.18, "PBE0-D3(BJ)": -1.16}}, "barrier_eV": {"r²SCAN+rVV10": 2.22, "r²SCAN": 2.25, "rev-vdW-DF2": 2.12, "PBE0-D3(BJ)": 2.32}, "r²SCAN+rVV10": {"zero-point_energies_to_add_eV": {"before the top": 0.08, "top": -0.06, "products": -0.02}, "top's_imaginary_wavenumber_with_the_rest_of_the_film_held_per_cm": 938, "bare_film": {"M's_neighbours_Å": "O 1.62, O 1.62, O 1.63, C 1.85", "X's_neighbours_Å": "H 1.09, H 1.09, H 1.10, Si 1.85", "angles_at_X_from_M_degrees": [111, 111, 111], "distances_Å": {"M–X": 1.85}, "Bader_charges": {"M": 3.16, "X": -0.72}, "gap_at_Γ_eV": {"r²SCAN+rVV10": 6.23, "PBE0-D3(BJ)": 7.97}}, "before the top": {"distances_Å": {"M–X": 1.84, "M–Y": 4.25, "Y–H": 0.97, "X–H": 3.81}, "Bader_charges": {"M": 3.16, "X": -0.79, "Y": -1.2, "H": 0.63}, "Y's_neighbours_Å": "H 0.97, C 1.43", "gap_at_Γ_eV": {"r²SCAN+rVV10": 5.3, "PBE0-D3(BJ)": 7.23}}, "top": {"distances_Å": {"M–X": 2.23, "M–Y": 1.82, "Y–H": 1.09, "X–H": 1.49}, "Bader_charges": {"M": 3.18, "X": -0.59, "Y": -1.32, "H": 0.57}, "gap_at_Γ_eV": {"r²SCAN+rVV10": 5.06, "PBE0-D3(BJ)": 6.68}}, "products": {"distances_Å": {"M–Y": 1.62}, "Bader_charges": {"M": 3.26, "Y": -1.41}, "Y's_neighbours_Å": "C 1.42, Si 1.62", "gap_at_Γ_eV": {"r²SCAN+rVV10": 5.9, "PBE0-D3(BJ)": 7.79}}, "atoms_about_M_at_the_top_Å": "Si(M) 0.00 0.00 0.00; O 1.62 -0.12 -0.20; O -0.85 -1.06 -0.92; O -0.10 -0.78 1.48; O(Y) -0.77 1.47 0.76; H(H) -0.50 1.90 -0.21; C(X) -0.03 1.58 -1.58; H 0.31 0.87 -2.33; H 0.76 2.34 -1.54; C -0.63 2.06 2.07; H -0.94 2.03 -2.00; H 0.40 1.95 2.42; H -1.32 1.55 2.75; H -0.90 3.11 1.98; H -0.18 -0.14 -3.98", "rates": {"25 °C": {"log10_prefactor_per_s": 14.7, "log10_rate_once_there_per_s": -22.8, "log10_rate_at_1_bar_per_s": -25.1, "its_range_over_the_methods": [-30.8, -25.1], "free_energy_of_reaction_eV": -1.19}, "400 °C": {"log10_prefactor_per_s": 13.6, "log10_rate_once_there_per_s": -3.1, "log10_rate_at_1_bar_per_s": -8.8, "its_range_over_the_methods": [-11.3, -8.8], "free_energy_of_reaction_eV": -1.1}, "900 °C": {"log10_prefactor_per_s": 13.2, "log10_rate_once_there_per_s": 3.7, "log10_rate_at_1_bar_per_s": -3.0, "its_range_over_the_methods": [-4.4, -3.0], "free_energy_of_reaction_eV": -0.96}}}}, {"cell": 2, "atoms_M_and_X": [23, 31], "chosen_for": "a low top and low products", "outcome": "The path has one saddle.", "over_the_free_gas_and_the_bare_film_eV": {"before the top": {"r²SCAN+rVV10": -0.61, "r²SCAN": -0.3, "rev-vdW-DF2": -0.56, "PBE0-D3(BJ)": -0.58}, "top": {"r²SCAN+rVV10": 1.39, "r²SCAN": 1.7, "rev-vdW-DF2": 1.41, "PBE0-D3(BJ)": 1.5}, "products": {"r²SCAN+rVV10": -1.42, "r²SCAN": -1.34, "rev-vdW-DF2": -1.35, "PBE0-D3(BJ)": -1.31}}, "barrier_eV": {"r²SCAN+rVV10": 2.0, "r²SCAN": 2.0, "rev-vdW-DF2": 1.97, "PBE0-D3(BJ)": 2.07}, "r²SCAN+rVV10": {"zero-point_energies_to_add_eV": {"before the top": 0.05, "top": -0.07, "products": -0.01}, "top's_imaginary_wavenumber_with_the_rest_of_the_film_held_per_cm": 1039, "bare_film": {"M's_neighbours_Å": "O 1.62, O 1.62, O 1.63, C 1.84", "X's_neighbours_Å": "H 1.09, H 1.10, H 1.10, Si 1.84", "angles_at_X_from_M_degrees": [109, 112, 112], "distances_Å": {"M–X": 1.84}, "Bader_charges": {"M": 3.16, "X": -0.72}, "gap_at_Γ_eV": {"r²SCAN+rVV10": 6.23, "PBE0-D3(BJ)": 7.97}}, "before the top": {"distances_Å": {"M–X": 1.84, "M–Y": 4.47, "Y–H": 0.97, "X–H": 3.9}, "Bader_charges": {"M": 3.16, "X": -0.72, "Y": -1.18, "H": 0.62}, "Y's_neighbours_Å": "H 0.97, C 1.43", "gap_at_Γ_eV": {"r²SCAN+rVV10": 4.86, "PBE0-D3(BJ)": 6.78}}, "top": {"distances_Å": {"M–X": 2.23, "M–Y": 1.79, "Y–H": 1.11, "X–H": 1.51}, "Bader_charges": {"M": 3.2, "X": -0.58, "Y": -1.33, "H": 0.56}, "gap_at_Γ_eV": {"r²SCAN+rVV10": 5.08, "PBE0-D3(BJ)": 6.73}}, "products": {"distances_Å": {"M–Y": 1.62}, "Bader_charges": {"M": 3.26, "Y": -1.39}, "Y's_neighbours_Å": "C 1.44, Si 1.62", "gap_at_Γ_eV": {"r²SCAN+rVV10": 5.82, "PBE0-D3(BJ)": 7.71}}, "atoms_about_M_at_the_top_Å": "Si(M) 0.00 0.00 0.00; O -1.32 0.95 -0.11; O 0.49 -0.68 -1.40; O 1.18 1.16 0.10; O(Y) 0.44 -0.58 1.63; H(H) -0.43 -1.23 1.45; C(X) -1.26 -1.81 0.34; H -1.95 -1.53 -0.47; H -0.73 -2.72 0.05; C 0.85 0.17 2.81; H -1.93 -2.07 1.18; H 1.78 0.69 2.57; H 0.07 0.88 3.08; H 1.84 -3.00 1.34; H 1.02 -0.56 3.61", "rates": {"25 °C": {"log10_prefactor_per_s": 14.1, "log10_rate_once_there_per_s": -19.8, "log10_rate_at_1_bar_per_s": -19.8, "its_range_over_the_methods": [-23.6, -19.3], "free_energy_of_reaction_eV": -1.33}, "400 °C": {"log10_prefactor_per_s": 13.0, "log10_rate_once_there_per_s": -2.0, "log10_rate_at_1_bar_per_s": -5.7, "its_range_over_the_methods": [-8.0, -5.7], "free_energy_of_reaction_eV": -1.22}, "900 °C": {"log10_prefactor_per_s": 12.7, "log10_rate_once_there_per_s": 4.0, "log10_rate_at_1_bar_per_s": -1.1, "its_range_over_the_methods": [-2.4, -1.1], "free_energy_of_reaction_eV": -1.07}}}}, {"cell": 3, "atoms_M_and_X": [14, 36], "chosen_for": "a low top", "outcome": "The path has one saddle. The barrier counts from another minimum of the molecule's, which lies 0.02 eV under the path's start.", "over_the_free_gas_and_the_bare_film_eV": {"before the top": {"r²SCAN+rVV10": -0.57, "r²SCAN": -0.25, "rev-vdW-DF2": -0.46, "PBE0-D3(BJ)": -0.5}, "top": {"r²SCAN+rVV10": 1.45, "r²SCAN": 1.78, "rev-vdW-DF2": 1.5, "PBE0-D3(BJ)": 1.59}, "products": {"r²SCAN+rVV10": -1.24, "r²SCAN": -1.17, "rev-vdW-DF2": -1.12, "PBE0-D3(BJ)": -1.13}}, "barrier_eV": {"r²SCAN+rVV10": 2.02, "r²SCAN": 2.04, "rev-vdW-DF2": 1.97, "PBE0-D3(BJ)": 2.09}, "r²SCAN+rVV10": {"zero-point_energies_to_add_eV": {"before the top": 0.06, "top": -0.05, "products": 0.0}, "top's_imaginary_wavenumber_with_the_rest_of_the_film_held_per_cm": 1088, "bare_film": {"M's_neighbours_Å": "O 1.62, O 1.63, O 1.64, C 1.83", "X's_neighbours_Å": "H 1.09, H 1.10, H 1.10, Si 1.83", "angles_at_X_from_M_degrees": [111, 111, 111], "distances_Å": {"M–X": 1.83}, "Bader_charges": {"M": 3.15, "X": -0.69}, "gap_at_Γ_eV": {"r²SCAN+rVV10": 6.12, "PBE0-D3(BJ)": 7.88}}, "before the top": {"distances_Å": {"M–X": 1.83, "M–Y": 4.34, "Y–H": 0.97, "X–H": 4.11}, "Bader_charges": {"M": 3.16, "X": -0.78, "Y": -1.18, "H": 0.62}, "Y's_neighbours_Å": "H 0.97, C 1.43", "gap_at_Γ_eV": {"r²SCAN+rVV10": 5.03, "PBE0-D3(BJ)": 6.99}}, "top": {"distances_Å": {"M–X": 2.2, "M–Y": 1.78, "Y–H": 1.14, "X–H": 1.45}, "Bader_charges": {"M": 3.2, "X": -0.61, "Y": -1.31, "H": 0.54}, "gap_at_Γ_eV": {"r²SCAN+rVV10": 5.03, "PBE0-D3(BJ)": 6.7}}, "products": {"distances_Å": {"M–Y": 1.61}, "Bader_charges": {"M": 3.26, "Y": -1.39}, "Y's_neighbours_Å": "C 1.43, Si 1.61", "gap_at_Γ_eV": {"r²SCAN+rVV10": 5.67, "PBE0-D3(BJ)": 7.58}}, "atoms_about_M_at_the_top_Å": "Si(M) 0.00 0.00 0.00; O 1.52 0.42 -0.39; O -1.10 1.12 -0.44; O -0.37 -1.06 -1.25; O(Y) 0.04 -1.36 1.16; H(H) 0.22 -0.46 1.84; C(X) 0.04 0.97 1.97; H 0.50 1.88 1.59; H -0.99 1.18 2.28; C 0.85 -2.56 1.02; H 1.86 -2.29 0.69; H 0.60 0.73 2.89; H 0.37 -3.20 0.28; H 0.86 -3.04 1.99; H -0.40 2.32 4.29", "rates": {"25 °C": {"log10_prefactor_per_s": 13.4, "log10_rate_once_there_per_s": -20.7, "log10_rate_at_1_bar_per_s": -20.9, "its_range_over_the_methods": [-26.1, -20.9], "free_energy_of_reaction_eV": -1.12}, "400 °C": {"log10_prefactor_per_s": 12.3, "log10_rate_once_there_per_s": -2.8, "log10_rate_at_1_bar_per_s": -7.2, "its_range_over_the_methods": [-9.7, -7.2], "free_energy_of_reaction_eV": -0.98}, "900 °C": {"log10_prefactor_per_s": 12.0, "log10_rate_once_there_per_s": 3.3, "log10_rate_at_1_bar_per_s": -2.4, "its_range_over_the_methods": [-3.9, -2.4], "free_energy_of_reaction_eV": -0.79}}}}], "run_times": ["r²SCAN+rVV10 relaxation of the film alone, in VASP, 3 runs (144 atoms): 359 to 637 s each on 16 vCPUs (AMD EPYC, Intel Xeon).", "a search for the reaction's paths with the learned potential PET-MAD and D3(BJ), 3 runs (150 atoms): 4,850 to 5,471 s each on 8 vCPUs (AMD EPYC).", "r²SCAN+rVV10 search for the saddle and its two sides, in VASP, with the learned potential PET-MAD choosing the steps, 5 runs (150 atoms): 2,219 to 4,545 s each on 16 vCPUs (AMD EPYC, Intel Xeon).", "r²SCAN+rVV10 relaxation of the products, in VASP, with the learned potential PET-MAD choosing the steps, 10 runs (145 atoms): 202 to 1,073 s each on 16 vCPUs (AMD EPYC, Intel Xeon).", "single points in r²SCAN+rVV10, then rev-vdW-DF2, then r²SCAN, then PBE0-D3(BJ), in VASP, 19 runs (5 to 150 atoms): 166 to 2,237 s each on 16 vCPUs (AMD EPYC, Intel Xeon).", "r²SCAN+rVV10 vibrations of the reacting atoms, by finite differences, in VASP, 20 runs (144 to 150 atoms): 1,068 to 4,115 s each on 16 vCPUs (AMD EPYC, Intel Xeon).", "r²SCAN+rVV10 single points with no spin, opposed spins and as a triplet, in VASP, 10 runs (145 to 150 atoms): 552 to 1,108 s each on 16 vCPUs (AMD EPYC, Intel Xeon).", "r²SCAN+rVV10 relaxation of the film once the gas is taken out, in VASP, with the learned potential PET-MAD choosing the steps, 5 runs (144 atoms): 351 to 831 s each on 16 vCPUs (AMD EPYC, Intel Xeon).", "r²SCAN+rVV10 relaxation and vibrations of the free gas, in VASP, 2 runs (5 to 6 atoms): 632 to 964 s each on 16 vCPUs (AMD EPYC, Intel Xeon)."]}